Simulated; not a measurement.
{"formula": "C10H18N2O7Zn", "space_group": "P-1", "property": "spin–orbit splittings at the band edges", "method": {"name": "r²SCAN with spin–orbit coupling", "program": "dft", "known_error": "In our tests on 11 semiconductors with no atom heavier than tellurium, r²SCAN's split-off energies were typically 5% under the measured ones (in Carrier and Wei, arXiv:cond-mat/0403409), while its gaps are usually too narrow, and its spin splittings have had only one test against measurement (Sakano et al., arXiv:1205.3005)."}, "notes": ["The bands, and so the gap, were made self-consistent with spin–orbit coupling, with no atom moved.", "The crystal has an inversion, which with time reversal keeps every level twofold, so no band's spins are split.", "Coordinates of k are in the reciprocal axes of the conventional cell.", "The remaining notes are on the crystal's structure and ground state.", "The gap in r²SCAN+rVV10 is typically 20 to 30% too narrow, by our tests."], "structure": {"cell": {"a": 5.405, "b": 10.226, "c": 12.059, "alpha": 82.73, "beta": 87.42, "gamma": 89.81}, "sites": [["N", "2i", 0.0771, 0.0348, 0.1452], ["N", "2i", 0.2491, 0.9859, 0.606], ["H", "2i", 0.0558, 0.1479, -0.0115], ["H", "2i", 0.0125, 0.3641, 0.469], ["H", "2i", 0.0302, 0.3452, 0.3411], ["H", "2i", 0.0525, 0.6821, 0.347], ["H", "2i", 0.0454, 0.5714, 0.0454], ["H", "2i", 0.104, 0.0959, 0.4012], ["H", "2i", 0.0971, 0.9219, 0.4068], ["H", "2i", 0.1654, 0.9503, 0.1759], ["H", "2i", 0.1841, 0.1088, 0.1674], ["H", "2i", 0.164, 0.5451, 0.3939], ["H", "2i", 0.1889, 0.4771, 0.7436], ["H", "2i", 0.2808, 0.0229, 0.9926], ["H", "2i", 0.2303, 0.3488, 0.0945], ["H", "2i", 0.2506, 0.7669, 0.1001], ["H", "2i", 0.3427, 0.0709, 0.5746], ["H", "2i", 0.3397, 0.9079, 0.5764], ["H", "2i", 0.378, 0.2826, 0.4564], ["H", "2i", 0.3953, 0.721, 0.4653], ["Zn", "2i", 0.2563, 0.9642, 0.7725], ["C", "2i", 0.0023, 0.0066, 0.4364], ["C", "2i", 0.0925, 0.0454, 0.0216], ["C", "2i", 0.2137, 0.5597, 0.0909], ["C", "2i", 0.3155, 0.4359, 0.1186], ["C", "2i", 0.3434, 0.2217, 0.7846], ["C", "2i", 0.3269, 0.6699, 0.122], ["C", "2i", 0.3507, 0.7098, 0.7979], ["C", "2i", 0.3565, 0.4667, 0.7898], ["C", "2i", 0.4592, 0.3424, 0.8172], ["C", "2i", 0.4676, 0.5778, 0.8224], ["O", "2i", 0.1245, 0.3743, 0.4013], ["O", "2i", 0.1368, 0.2259, 0.7421], ["O", "2i", 0.1439, 0.7217, 0.7554], ["O", "2i", 0.154, 0.6383, 0.4063], ["O", "2i", 0.464, 0.1136, 0.8062], ["O", "2i", 0.4675, 0.8101, 0.8244], ["O", "2i", 0.4998, 0.2242, 0.4951]], "relaxed_in": "r²SCAN+rVV10", "starting_structure": "a measured one from the Crystallography Open Database"}, "values": {"r²SCAN_gap_without_the_coupling_eV": 3.92, "r²SCAN_gap_with_the_coupling_eV": 3.92, "valence_top_at": "zone-boundary point k = (0.5, −0.5, 0)", "conduction_bottom_at": "zone-boundary point k = (0.5, −0.5, 0)", "valence_spin_splitting_meV": 0, "valence_spin_splitting_coefficient_α_eV_Å": 0, "conduction_spin_splitting_meV": 0, "conduction_spin_splitting_coefficient_α_eV_Å": 0}, "ground_state": {"method": "r²SCAN+rVV10", "program": "dft", "energy_above_hull_meV_per_atom": 93, "magnetic_order": "none"}, "notes_on_the_results": {"notes": ["Without the coupling, neither edge is a threefold level that lies clear of the other bands, so no split-off energy is given.", "The remaining notes are on the crystal's structure and ground state.", "Its volume ends 6% smaller than in the measured structure from which it began. The calculation leaves out thermal and zero-point expansion."]}, "run_times": {"this_property": ["r²SCAN single point, 2 runs (76 atoms): 11 s (16 k-points) and 29 s (64 k-points) on 16 vCPUs (AMD EPYC).", "r²SCAN single point with band energies, 3 runs (76 atoms, 16 k-points): from 16 s (bands at 24 k-points) to 29 s (bands at 79 k-points) on 16 vCPUs (AMD EPYC), summing to 65 s.", "r²SCAN+SOC single point with band energies (76 atoms, 16 k-points, with a search for the band edges over many further k-points): 29 s on 16 vCPUs (AMD EPYC).", "Together these used 36 vCPU-minutes."]}}